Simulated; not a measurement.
{"formula": "Hf2TiIn", "space_group": "I4/mmm", "property": "optical response and colour of a metal", "method": {"name": "r²SCAN", "program": "dft", "known_error": "In our tests on 21 metals, its reflectance near 633 nm missed the measured one by 4 percentage points in the median, but by 19 to 28 in copper, TiN and AuAl₂, and in an earlier test by 38 in VN."}, "notes": ["The spectrum is that of independent particles, without local fields or spin–orbit coupling. The free electrons' damping isn't calculated, but taken as 0.1 eV. The transitions between bands are smeared by 0.1 eV, and their lifetimes, which would smooth peaks and dips, are left out.", "A reflectance is a flat surface's at normal incidence, and the colour is that of its mirror reflection in daylight. They and ε are means over polarisations. The film is free-standing and has that mean ε, and the sunlight is AM1.5G. The sphere is far smaller than the wavelength, and a value for a range is a mean over photon energy.", "These are the figures of the magnetic order that is given, and can change much with that order. The plasma energy and colour can be far off if the moments are false. Its magnetic order, with its orbitals, has less symmetry than the structure, and so adds to any difference between polarisations. Domains, or warmth, would average that part out.", "The lowest plasmon is taken as the first energy at which ε₁ rises through zero with an ε₂ under 2, or under 5 if that zero is sharp. The strongest peak of energy loss can lie far higher. Over 8 eV ε₁ often grazes zero, so the plasmon can be many eV wide, and another zero could have counted. Its energy hasn't been tested against measurement."], "caution": "The crystal's structure or ground state is in some doubt; see the notes after the results.", "values": {"unscreened_plasma_energy_of_free_electrons_eV": 2.65, "least_unscreened_plasma_energy_over_polarisations_eV": 1.69, "polarisation_of_plasmon_and_onset": "across c", "lowest_plasmon_eV": 14.87, "interband_onset_eV": null, "reflectance_percent": {"450 nm": 50, "550 nm": 56, "633 nm": 57, "650 nm": 57}, "permittivity_at_633_nm": {"ε1": 0.25, "ε2": 23}, "interband_ε2": {"0.5 eV": 70, "0.75 eV": 42, "1 eV": 35, "1.25 eV": 29, "1.5 eV": 27, "2 eV": 23, "3 eV": 14, "5 eV": 7.1}, "colour_CIELAB": {"L*": 79, "a*": -1, "b*": 4, "C*": 5}, "sunlight_absorbed_by_an_opaque_piece_percent": 43, "daylight_through_a_10_nm_film_percent": 21, "width_of_hyperbolic_range_eV": 0.0, "absorption_of_a_small_sphere_in_water_um2_per_um3": {"400 to 700 nm": 15, "700 to 1350 nm": 4.7}, "mean_interband_ε2_from_800_to_2500_nm": 37}, "structure": {"cell": {"a": 4.256, "c": 9.094}, "sites": [["Hf", "4d", 0, 0.5, 0.25], ["Ti", "2a", 0, 0, 0], ["In", "2b", 0, 0, 0.5]], "relaxed_in": "r²SCAN", "starting_structure": "a calculated one from the Alexandria database"}, "ground_state": {"method": "r²SCAN", "program": "dft", "energy_above_hull_meV_per_atom": 17, "magnetic_order": "antiferromagnetic"}, "notes_on_the_results": {"notes": ["The free electrons' plasma energy is 2.65 eV (3.0 across c and 1.7 along c). The plasmon is given for light polarised across c, where the crystal conducts best. That polarisation's ε₁ first rises through zero at 1.18 eV, but with an ε₂ of 31 that is too damped to count as a plasmon. The lowest zero that is sharp, or has little loss, is the plasmon at 14.87 eV.", "Up to 8 eV, the mean ε₂ of the transitions between bands has a local peak of 8.2 at 6.4 eV. For light polarised across c, the ε₂ of the transitions between bands is already over 1 at 0.3 eV, the lowest energy that is looked at, so no onset is given. A clear window, in which it stays under 1 just above the plasmon, is looked for only where the plasmon lies under 5 eV.", "At 633 nm, by axis, ε is −2.5 + 22i across c and 5.7 + 26i along c. Depending on the polarisation, it reflects 57% across c and 55% along c, a contrast of 3 points by the unrounded values.", "The absorption of a small sphere of it in water has no strong, clear peak between 0.5 and 5 eV, but rises to 67 μm² per μm³ by 5 eV. The sphere's plasmon needs ε₁ near −3.5 and a small ε₂.", "From 3.88 eV to 5.81 eV, ε₁ is negative for one polarisation and positive for another, and that is the widest of several such stretches. But to count as hyperbolic it has to be larger in size than ε₂ in both, and no such range is 0.05 eV wide. Within that stretch it comes nearest at 4.08 eV, where ε is −2.2 + 12i across c and 1.5 + 6.1i along c.", "The remaining notes are on the crystal's structure and ground state.", "Only some starts reach its moments, and DFT often gives such a metal moments that the real one lacks, so this one's may not be real.", "In its magnetic order, a distortion strains the crystal by up to 0.4%, which is averaged out in the structure that is given."]}, "run_times": {"this_property": ["r²SCAN single point with independent-particle optics (8 atoms, 1,600 k-points, 800-point k-mesh for the optics, 156 bands, k·p interpolation between the k-points, spin-polarised): 4.0 min on 16 vCPUs (Intel Xeon)."]}}